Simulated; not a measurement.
{"formula": "Bi2O2(SO4)", "space_group": "C2/c", "property": "point defect", "of": {"defect": "Pb on Bi's site"}, "method": {"name": "r²SCAN supercell at one k-point, searched from several starting structures in PBEsol, corrected for its size, and set against HSE06's band edges", "program": "VASP 6.6.1, with our DFT code for the band edges and the permittivity, and pydefect 0.10.1 for the correction", "known_error": "Twenty-four acceptors' levels were 0.26 eV from measured ones on average, and mostly too deep; formation energies were 0.5 eV off for Schottky and Frenkel pairs, nearly all in halides, and a like calculation of neutral oxygen vacancies was 0.8 eV off."}, "notes": ["Charges from +1 to −1 were calculated, in a supercell of 90 atoms whose images lie 9.5 Å apart. There, at one mean-value k-point, away from Γ, VASP relaxed seven defect structures with PBEsol, and then, with r²SCAN, the best at each charge that the defect held. A relaxation stops, often at its first step in the second functional, once it is predicted to gain under 4 meV more in the first or 8 meV in the second, and that gain is counted. One that runs out of steps may have up to 50 meV left. The size correction (after Kumagai and Oba) uses a static permittivity of 23 to 59 by axis.", "Spin–orbit coupling is left out, and could move a level in the 6p shell of Pb by half an eV or more, though hardly one in its 6s shell.", "Only the nearest neighbours are listed, so longer bonds may be left out. In such a compound of Bi, HSE06's gap may be too wide as well as too narrow, and the levels' depths err with it. The edges' error also passes into the formation energies of charged states, and of those with a shallow or localised carrier.", "The remaining notes are on the crystal's structure and ground state.", "With spin–orbit coupling a gap in r²SCAN is usually too narrow, so it needn't be nearer the real one than the gap without."], "values": {"host_band_gap_eV": 4.04, "stable_charges": [1, -1], "transition_levels": [{"charges": "+1/-1", "above_valence_band_eV": 0.96, "below_conduction_band_eV": 3.08}], "formation_energy_with_fermi_level_at_valence_band_top_eV": {"+1": 0.16, "-1": 2.07}, "formation_energy_with_fermi_level_in_mid_gap_eV": 0.05, "growth_for_these_energies": {"favours_the_defect": "most", "chemical_potentials_from_elements_at_0_K_eV": {"Pb": -1.61, "Bi": -1.6}, "in_equilibrium_with": ["O₂ gas at 1000 K and 1 bar", "solid Bi₁₄O₂₀(SO₄) from the Materials Project", "solid PbSO₄"]}}, "structure": {"cell": {"a": 14.227, "b": 4.229, "c": 8.191, "beta": 106.66}, "sites": [["Bi", "8f", 0.1678, -0.0115, 0.0833], ["S", "4e", 0, 0.4499, 0.25], ["O", "8f", 0.0084, 0.246, 0.4006], ["O", "8f", 0.09, 0.3561, 0.7826], ["O", "8f", 0.248, 0.4735, 0.622]], "relaxed_in": "r²SCAN", "starting_structure": "a calculated one from the Open Quantum Materials Database"}, "ground_state": {"method": "r²SCAN", "program": "our DFT code", "energy_above_hull_meV_per_atom": 0, "magnetic_order": "none"}, "notes_on_the_results": {"notes": ["Aligned by the mean electrostatic potential, HSE06's valence-band top lies 0.52 eV below r²SCAN's, and its conduction-band bottom 0.19 eV above r²SCAN's, whose gap is 3.32 eV with the supercell's settings. These values leave out spin–orbit coupling, which narrows the ground state's gap by 0.65 eV. Unless it is said below, a deep level stays put while those edges move, so its depth changes by that edge's shift.", "The level (+1/−1) takes more than one electron at once (negative U), and there the charge 0 lies 0.11 eV higher with its hole self-trapped (and its self-interaction taken out).", "At a charge of −1, it has 8 O at 2.45 to 2.86 Å, where Bi had 8 O at 2.24 to 2.85 Å. At a charge of +1, it has 7 O at 2.21 to 2.73 Å, where Bi had 6 O at 2.24 to 2.65 Å.", "The following capture's numbers are only for information, and aren't settled, since one of its two states is never stable. At a charge of 0 the defect can capture an electron from the conduction-band bottom, which frees 3.19 eV. The atoms then move, by 3.2 amu^½ Å in mass-weighted distance, and give 0.94 eV to phonons, so the emission peaks at 2.25 eV. Of that relaxation, 0.34 eV is the correction for the cell's size, mostly for the ions' polarisation beyond it. The motion and its forces are only those within the cell. By the forces that set off that motion, the phonons' mean energy is 56 meV, and so the Huang–Rhys factor is 17. That makes the band 0.54 eV wide at half its height in the cold, and 0.61 eV at 300 K. The two states' parabolas cross 1.3 eV up, which is the classical barrier to capture without light. Any error in HSE06's gap passes into these energies. This capture is at the level (0/−1), 0.85 eV above the valence-band top and 3.19 eV below the conduction-band bottom. That isn't among the levels above, since the state at a charge of 0 misses being stable by 0.11 eV where it comes nearest. In that state the hole traps itself. 33% of its orbital is on one Pb, with 42% in all on four O nearby. The Pb's 5 bonds to O, of 2.45 to 2.69 Å, shorten by between 0.09 and 0.18 Å.", "With the Fermi level at the valence-band top, the formation energy is 1.22 eV at a charge of 0. By these runs that charge is never stable.", "O₂ is taken as no richer than at 1000 K and 1 bar, and all else is at 0 K. With the Fermi level less than 1.97 eV below the conduction-band bottom its energy is below zero, so it would form until it had pushed the Fermi level back.", "The remaining notes are on the crystal's structure and ground state.", "Without spin–orbit coupling, a wide gap in r²SCAN of an oxide of Bi is typically within about 10% of the measured edge of absorption."]}, "run_times": {"this_property": ["Our DFT code, r²SCAN single point (18 atoms, 36 k-points): 14 s on 4 vCPUs (Intel Xeon Platinum 8259CL).", "Our DFT code, HSE06 single point with band energies (18 atoms, 25 k-points, bands at 5 k-points): 57 s on 16 vCPUs (AMD EPYC).", "Our DFT code, r²SCAN single point with band energies (18 atoms, 80 k-points, bands at 4 k-points): 14 s on 4 vCPUs (AMD EPYC).", "Our DFT code, r²SCAN DFPT Γ-point phonons, permittivity and Born charges with their ground state (18 atoms, 36 k-points, further k-points of its own for the field's response): 30 s on 16 vCPUs (AMD EPYC).", "Our DFT code, r²SCAN DFPT Γ-point phonons with their ground state (18 atoms, 144 k-points): 60 s on 16 vCPUs (AMD EPYC).", "pydefect, finite-size charge corrections, 13 runs: 2 to 8 s each on 4 vCPUs (AMD EPYC), summing to 56 s.", "Its runs, timed or not, include those on the perfect crystal, and any on an element, but not those behind its hull of competing phases."]}}